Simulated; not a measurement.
{"formula": "FrRuCl6", "space_group": "R-3m", "property": "refractive index and optical absorption", "method": {"name": "r²SCAN+rVV10 by independent particles, moved to HSE06's gap, without excitons, local fields, phonons or spin–orbit coupling", "program": "dft", "known_error": "We have no test on magnets, and in our tests on 54 other crystals with direct gaps over 1.2 eV, it missed the refractive index measured below the gap by 3% on average."}, "notes": ["In a magnet one shift for all transitions is crude, and those within an ion's own shell, which colour many such crystals, are missing.", "Spin–orbit coupling, which is left out, may change the gap and this spectrum.", "The onsets share the error of HSE06's gap. In our one test on a magnet of a 4d or 5d metal HSE06's gap was about 2 eV wider than the measured one, and in 44 magnetic insulators of 3d metals it missed by 0.7 eV on average.", "The remaining notes are on the crystal's structure and ground state.", "Nearly all the compounds of Fr from which the hull is built are copies of like elements' compounds, so a missing competing phase is likelier than usual.", "Without a U, the gap in r²SCAN+rVV10 of a compound with moments on an open d shell can be several times too narrow.", "The magnetic orders were compared without spin–orbit coupling, which is strong on Ru, and can change which is lowest.", "r²SCAN+rVV10 can choose the wrong magnetic order, or give one to a crystal that really has none."], "caution": "Some of these results are doubtful; see the notes after them.", "structure": {"cell": {"a": 6.75, "c": 18.136}, "sites": [["Fr", "3a", 0, 0, 0], ["Ru", "3b", 0, 0, 0.5], ["Cl", "18h", 0.1613, 0.8387, 0.4272]], "relaxed_in": "r²SCAN+rVV10", "starting_structure": "a guess, made by putting other elements into another crystal's structure, with its cell estimated from like compounds, by learned potentials and a fit to DFT's volumes"}, "values": {"refractive_index_at_long_wavelengths": 2.26, "electronic_permittivity": 5.1, "refractive_index_at_589_nm": 3.28, "refractive_index_at_589_nm_by_polarisation": {"across c": 3.44, "along c": 2.93}, "birefringence_at_long_wavelengths": 0.014, "birefringence_at_589_nm": 0.613, "abbe_number": null, "onset_of_direct_absorption_at_1_per_μm_eV": 1.8, "onset_above_band_gap_eV": 0.3, "onset_of_direct_absorption_at_10_per_μm_eV": 2.05, "direct_absorption_at_589_nm_per_μm": 14, "efficiency_of_an_ideal_solar_cell_0.5_μm_thick_by_direct_absorption_percent": 22.7}, "ground_state": {"method": "r²SCAN+rVV10", "program": "dft", "energy_above_hull_meV_per_atom": 8, "magnetic_order": "antiferromagnetic"}, "notes_on_the_results": {"notes": ["Every transition is moved up by 0.79 eV, which makes the least direct gap 1.60 eV, as in HSE06. The band gap in HSE06 is 1.50 eV, and without phonons nothing is absorbed between the two.", "The transition across r²SCAN+rVV10's least direct gap is forbidden or nearly so: its Kane energy 2|p|²/m is under 0.01 eV. No transition at that point up to 3.0 eV higher has a mean Kane energy of 1 eV.", "Some polarisation reaches 1 per μm at 1.77 eV, and at 1.92 eV all of them do, a spread of 0.14 eV. By axis, it is first reached at 1.84 eV across c and 1.77 eV along c.", "Up to 9 eV, the mean ε₂, smoothed by 0.1 eV, has peaks of 9.2 at 2.3 eV, 3.8 at 4.7 eV and 3.6 at 6.6 eV.", "Light of 589 nm lies above the direct gap, so the index there is the real part of a complex one, which we haven't tested and which can change fast with the wavelength. The mean index doesn't rise from 656 nm to 486, where it is 2.99 and 1.64, so it has no Abbe number.", "Sunlight (AM1.5G) offers 28.9 mA/cm² above the band gap of 1.50 eV, of which a film 500 nm thick on a mirror, with no reflection at its front, absorbs 20.6 by direct transitions. With only the radiative loss of a perfect absorber with that gap, a film's efficiency would be 22.7%.", "The order of its spins splits polarisations that the given structure makes alike, so the spread of the onsets is unsure, and the birefringence may owe something to that order.", "The remaining notes are on the crystal's structure and ground state.", "A non-collinear magnetic order, of which none was calculated, is likely to be lower."]}, "run_times": {"this_property": ["HSE06 single point with band energies (16 atoms, 18 k-points, bands at 4 k-points, spin-polarised): 43 s on 32 vCPUs (Intel Xeon).", "r²SCAN+rVV10 single point with independent-particle optics, 2 runs (16 atoms, 100 k-points, spin-polarised): 65 s (1 k-point for the optics, 36 empty bands) and 19 min (94 empty bands, k·p interpolation between the k-points) on 16 vCPUs.", "Together these used 5.6 vCPU-hours."]}}